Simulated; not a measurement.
{"formula": "C11H18O3", "space_group": "P2_1", "property": "spin–orbit splittings at the band edges", "method": {"name": "r²SCAN with spin–orbit coupling", "program": "dft", "known_error": "In our tests on 11 semiconductors with no atom heavier than tellurium, r²SCAN's split-off energies were typically 5% under the measured ones (in Carrier and Wei, arXiv:cond-mat/0403409), while its gaps are usually too narrow, and its spin splittings have had only one test against measurement (Sakano et al., arXiv:1205.3005)."}, "notes": ["The bands, and so the gap, were made self-consistent with spin–orbit coupling, with no atom moved.", "Coordinates of k are in the reciprocal axes of the conventional cell.", "The remaining notes are on the crystal's structure and ground state.", "In a crystal of molecules, the gap in r²SCAN+rVV10 was typically 35 to 45% narrower than by G₀W₀ in our tests."], "values": {"r²SCAN_gap_without_the_coupling_eV": 4.74, "r²SCAN_gap_with_the_coupling_eV": 4.74, "valence_top_at": "Γ", "conduction_bottom_at": "zone-boundary point k = (0.5, 0, −0.5)", "valence_spin_splitting_meV": 0, "valence_spin_splitting_coefficient_α_eV_Å": "under 0.05", "conduction_spin_splitting_meV": 0, "conduction_spin_splitting_coefficient_α_eV_Å": "under 0.05"}, "structure": {"cell": {"a": 7.436, "b": 6.486, "c": 10.998, "beta": 90.55}, "sites": [["C", "2a", 0.0376, 0, 0.1509], ["C", "2a", 0.1844, 0.7323, 0.3686], ["C", "2a", 0.2094, 0.5757, 0.1609], ["C", "2a", 0.2322, 0.7574, 0.5839], ["C", "2a", 0.2334, 0.9668, 0.1885], ["C", "2a", 0.2507, 0.5398, 0.5393], ["C", "2a", 0.2502, 0.8823, 0.4665], ["C", "2a", 0.2701, 0.7509, 0.2445], ["C", "2a", 0.3246, 0.0639, 0.975], ["C", "2a", 0.3594, 0.8168, 0.6865], ["C", "2a", 0.3638, 1.0041, 0.0877], ["H", "2a", -0.0006, 0.901, 0.0746], ["H", "2a", 0.0158, 0.1595, 0.1224], ["H", "2a", 0.0537, 0.4683, 0.7743], ["H", "2a", 0.0375, 0.7396, 0.3621], ["H", "2a", 0.063, 0.5597, 0.1616], ["H", "2a", 0.0918, 0.7706, 0.613], ["H", "2a", 0.1878, 0.0921, 0.9446], ["H", "2a", 0.2084, 0.1708, 0.5096], ["H", "2a", 0.2668, 0.4286, 0.1896], ["H", "2a", 0.2502, 0.6042, 0.0672], ["H", "2a", 0.2657, 0.0792, 0.2602], ["H", "2a", 0.3355, 0.7256, 0.7681], ["H", "2a", 0.3393, 0.9789, 0.7095], ["H", "2a", 0.3929, 0.917, 0.4508], ["H", "2a", 0.416, 0.7401, 0.2595], ["H", "2a", 0.43, 0.0875, 0.9093], ["H", "2a", 0.4996, 0.7972, 0.6598], ["H", "2a", 0.5044, 0.978, 0.112], ["O", "2a", 0.146, 0.063, 0.4633], ["O", "2a", 0.2286, 0.5294, 0.4188], ["O", "2a", 0.283, 0.3849, 0.5983]], "relaxed_in": "r²SCAN+rVV10", "starting_structure": "a measured one from the Crystallography Open Database"}, "ground_state": {"method": "r²SCAN+rVV10", "program": "dft", "energy_above_hull_meV_per_atom": 136, "magnetic_order": "none"}, "notes_on_the_results": {"notes": ["Without the coupling, neither edge is a threefold level that lies clear of the other bands, so no split-off energy is given.", "Spins at the valence edge: the band's two branches lie within 1 meV of each other. Near Γ they have no splitting that is linear in k, or one with a coefficient under 0.05 eV Å.", "Spins at the conduction edge: the band's two branches lie within 1 meV of each other. Near the zone-boundary point k = (0.5, 0, −0.5) they have no splitting that is linear in k, or one with a coefficient under 0.05 eV Å.", "The remaining notes are on the crystal's structure and ground state.", "Its volume ends 6% smaller than in the measured structure from which it began. The calculation leaves out thermal and zero-point expansion."]}, "run_times": {"this_property": ["r²SCAN single point, 2 runs (64 atoms): 9 s (18 k-points) and 19 s (72 k-points) on 16 vCPUs.", "r²SCAN single point with band energies, 2 runs (64 atoms, 18 k-points): 20 s (bands at 34 k-points) and 23 s (bands at 51 k-points) on 16 vCPUs (AMD EPYC).", "r²SCAN+SOC single point with band energies (64 atoms, 18 k-points, with a search for the band edges over many further k-points): 1.8 min on 16 vCPUs (Intel Xeon).", "Together these used 47 vCPU-minutes."]}}